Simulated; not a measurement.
{"material": "amorphous SiO₂/largely crystalline HfO₂ with an oxide layer of 50% Ga and 50% Sr", "family": "dipole layers between amorphous silica and largely crystalline hafnia", "design": {"dopant": "Sr", "codopant": "Ga", "share": 50}, "added_cations_1e14_per_cm2": {"Ga": 3.63, "Sr": 3.63}, "method": "Learned potentials made this structure. NEP89 quenched the two films, and PET-MAD relaxed them, and then, with every mass set to 25 u, melted the middle of the stack at 5000 K, held it at 3200 K for 4.5 ps, cooled it to 1400 K in 9 ps and then to 100 K, and relaxed it. r²SCAN at 500 eV (PAW, Γ point, dipole correction) then relaxed it for up to 12 steps, towards 0.12 eV/Å. Atoms tagged 0 stayed where the potentials put them, and those tagged 2 moved as one body. The undoped stacks' and crystalline oxides' values were calculated beforehand in the DFT code, with the same PAW files. A threshold shift is the vacuum step of a blank, which is the same stack with a layer of HfO₂, less this stack's.", "check_against_measurements": "This method missed its check: for six elements, differences between mean shifts were 0.32 V off, where 0.25 was allowed and predicting no change gives 0.44. That supports a large change's direction, and not its size. The other quantities are unchecked. No measured shift was compared for Ga. Measured with Sr alone, in other stacks: the most negative of five caps of unknown dose (Kirsch et al., Applied Physics Letters, 2008), whose shifts were 0.25 to 0.6 V in size (Sivasubramani et al., VLSI Symposium 2007).", "limits": "There is no silicon channel, gate metal or fixed charge, and the layer was put at the interface by hand. The potentials have no explicit long-range electrostatics. PET-MAD's energies favour large dipoles more than r²SCAN's do, so it probably exaggerates differences between layers. The slab's free faces can set its gap. The melt's height is fixed by an assumed volume for each oxide, which the added thickness mostly repeats.", "note": "This is one small glass. Its step scatters from glass to glass by 0.6 to 1.2 V, depending on the layer, so only the mean of many is a prediction. A state's shares are as the DFT code divides it among the atoms, and another division would give other shares.", "zero_of_the_shifts": "The blank only adds HfO₂ to HfO₂, which should shift nothing, yet its vacuum step lies 0.26 ± 0.05 V from that of the stack with no layer, for an unknown cause. So the zero of these shifts is unsure by about that much, and those from the blank were mostly more negative than the measured ones.", "threshold_shift_of_all_cells_V": {"mean": -0.615, "standard_error": 0.08, "cells": 128, "mean_from_the_stack_with_no_layer": -0.35}, "r2SCAN": {"vacuum_step_hafnia_less_silica_eV": 0.125, "slab_gap_eV": 3.479, "highest_filled_state_shares": {"O": 0.96, "Si": 0.0, "Hf": 0.04, "Ga": 0.0, "Sr": 0.0}, "lowest_empty_state_shares": {"O": 0.63, "Si": 0.07, "Hf": 0.09, "Ga": 0.13, "Sr": 0.08}, "threshold_shift_V": -1.464, "largest_force_left_eV_per_angstrom": 0.093, "dopants": {"Ga": {"effective_coordination_number": 3.91, "oxygen_bond_angstrom": 1.842, "share_of_its_oxygens_on_Si": 0.64, "share_of_its_oxygens_on_Hf": 0.36}, "Sr": {"effective_coordination_number": 6.01, "oxygen_bond_angstrom": 2.595, "share_of_its_oxygens_on_Si": 0.71, "share_of_its_oxygens_on_Hf": 0.46}}, "Si_O_Si_bridges": 37, "oxygens_on_one_Si": 22, "O_O_bonds": 0}, "structure_from_the_learned_potentials": {"cell_angstrom": [10.5, 10.5, 29.0], "elements": "O Si O O O O Si O O O Si O O O Si O O Si O Si O Si O O O Si O Si Si O Si Si O O O O Si O O O O O Si O O O O O Si Si Si Si O O O O O O O O Si O O Si Si Si O O Si O Si O Hf O O O Hf Hf Hf O O O Hf Hf O O O Hf Hf O O Hf O O O O Hf O O Hf Hf Hf O O O O O O Hf O Hf O O O O O Hf O Hf Hf O Hf O Hf O O O O O O Hf O Hf O O O O O Hf Hf O O O O O Ga O O O O O Ga Ga Sr Sr Sr Ga Sr O O O O", "tags": "101011110110010110111010100010111101110000100001001010100100000101101100222222211122122112121111122112221122211121212121212121212211221212111211111111111111111111", "positions_angstrom": [[6.428, 2.904, 13.663], [9.276, 6.598, 8.821], [3.136, 1.963, 13.399], [2.996, 5.014, 5.104], [7.035, 1.878, 11.265], [5.812, 9.092, 16.628], [0.223, 6.263, 12.797], [0.991, 0.55, 12.918], [1.563, 6.036, 6.835], [8.662, 6.144, 10.255], [2.258, 1.274, 12.222], [9.256, 2.443, 7.388], [2.486, 1.594, 8.828], [1.153, 3.47, 15.828], [8.118, 1.306, 7.277], [7.136, 3.516, 17.002], [4.192, 8.361, 11.238], [5.619, 5.34, 8.375], [5.62, 10.36, 10.368], [4.107, 9.799, 10.486], [9.141, 3.315, 10.247], [3.418, 9.474, 7.358], [4.988, 3.485, 11.69], [8.483, 7.932, 8.302], [8.902, 10.292, 13.524], [4.455, 5.193, 5.807], [5.246, 6.572, 5.444], [1.819, 4.564, 6.171], [8.108, 4.812, 17.231], [4.248, 5.209, 7.464], [1.804, 4.819, 15.278], [1.831, 2.908, 9.608], [2.989, 4.007, 9.949], [1.472, 2.249, 11.095], [0.328, 7.123, 8.767], [7.554, 4.475, 11.903], [7.295, 9.721, 17.028], [3.663, 5.645, 12.004], [0.644, 3.569, 8.675], [4.739, 2.2, 7.521], [10.146, 8.079, 6.393], [4.772, 8.794, 6.782], [8.96, 4.649, 11.029], [6.522, 4.073, 7.856], [7.016, 1.912, 6.243], [3.622, 9.763, 8.961], [6.17, 6.789, 7.903], [8.161, 10.109, 10.596], [5.922, 2.996, 6.765], [5.887, 7.631, 6.529], [7.026, 0.635, 10.16], [8.675, 8.676, 6.877], [0.531, 8.28, 14.328], [8.685, 10.321, 6.926], [3.176, 0.266, 11.379], [0.257, 4.085, 6.068], [2.465, 3.141, 6.692], [10.303, 4.934, 11.915], [2.119, 8.528, 7.211], [7.323, 1.287, 8.692], [10.026, 3.853, 7.522], [3.101, 0.407, 6.625], [5.366, 3.873, 5.505], [7.663, 9.717, 14.394], [0.922, 7.451, 7.274], [6.568, 3.199, 12.084], [7.88, 8.275, 15.167], [9.201, 5.213, 7.922], [4.153, 4.654, 10.888], [5.288, 5.364, 9.936], [3.167, 1.871, 7.373], [7.318, 8.254, 6.039], [9.632, 2.552, 22.367], [8.277, 9.556, 23.827], [3.026, 6.052, 23.837], [8.276, 6.052, 23.828], [9.644, 6.051, 22.36], [6.975, 4.299, 23.466], [9.644, 9.553, 22.358], [1.682, 5.443, 19.152], [4.033, 9.827, 20.274], [9.116, 9.584, 20.153], [1.73, 7.802, 23.467], [6.982, 7.802, 23.458], [9.509, 4.215, 17.877], [8.218, 0.816, 21.877], [5.827, 2.554, 23.895], [10.477, 4.225, 19.591], [8.59, 7.728, 19.539], [2.968, 4.294, 21.886], [7.518, 5.926, 18.268], [1.722, 0.804, 23.474], [6.264, 9.446, 13.654], [4.137, 0.861, 18.189], [9.563, 5.996, 20.203], [1.468, 0.158, 18.679], [5.581, 2.527, 17.991], [0.574, 2.552, 23.896], [5.497, 4.3, 22.082], [5.455, 7.751, 14.948], [3.287, 4.285, 19.802], [4.392, 6.052, 22.364], [0.248, 4.3, 22.084], [5.836, 6.057, 23.887], [0.253, 0.295, 15.837], [9.59, 2.55, 20.269], [2.981, 7.804, 21.882], [5.496, 0.806, 22.082], [4.38, 2.554, 22.373], [1.915, 6.154, 16.352], [2.819, 1.023, 19.826], [4.434, 5.904, 20.192], [5.838, 9.551, 23.888], [6.767, 0.113, 18.317], [5.507, 7.804, 22.07], [1.72, 2.894, 19.505], [6.975, 0.805, 23.465], [8.523, 8.826, 17.623], [4.392, 9.554, 22.366], [0.007, 9.815, 17.667], [3.018, 2.555, 23.855], [5.008, 9.418, 18.653], [8.219, 4.293, 21.878], [5.47, 6.295, 18.408], [0.585, 6.056, 23.891], [5.367, 6.464, 16.43], [3.026, 9.555, 23.838], [4.627, 4.285, 18.211], [0.248, 0.806, 22.083], [2.967, 0.816, 21.887], [4.514, 3.105, 14.286], [7.665, 0.201, 15.753], [1.724, 4.299, 23.473], [8.269, 2.554, 23.846], [6.43, 8.009, 19.246], [0.259, 7.803, 22.074], [8.549, 5.342, 15.756], [8.232, 7.804, 21.873], [8.3, 1.072, 19.715], [1.918, 7.197, 18.142], [9.354, 0.948, 18.017], [0.584, 9.55, 23.889], [4.701, 2.281, 16.003], [1.824, 8.766, 16.78], [0.134, 7.923, 18.643], [3.067, 7.326, 12.284], [1.281, 7.2, 12.01], [4.216, 2.526, 20.218], [0.953, 5.61, 14.122], [3.332, 4.595, 14.779], [9.221, 6.88, 13.051], [1.964, 7.757, 15.225], [0.134, 9.996, 14.175], [9.295, 2.338, 16.011], [9.592, 1.338, 11.486], [2.415, 1.392, 16.394], [8.144, 6.542, 14.469], [7.054, 8.007, 11.521], [6.435, 6.59, 13.72], [6.84, 2.351, 19.465], [3.509, 7.763, 14.159], [3.868, 7.745, 18.324]]}, "structure_after_r2SCAN": {"cell_angstrom": [10.5, 10.5, 29.0], "elements": "O Si O O O O Si O O O Si O O O Si O O Si O Si O Si O O O Si O Si Si O Si Si O O O O Si O O O O O Si O O O O O Si Si Si Si O O O O O O O O Si O O Si Si Si O O Si O Si O Hf O O O Hf Hf Hf O O O Hf Hf O O O Hf Hf O O Hf O O O O Hf O O Hf Hf Hf O O O O O O Hf O Hf O O O O O Hf O Hf Hf O Hf O Hf O O O O O O Hf O Hf O O O O O Hf Hf O O O O O Ga O O O O O Ga Ga Sr Sr Sr Ga Sr O O O O", "tags": "101011110110010110111010100010111101110000100001001010100100000101101100222222211122122112121111122112221122211121212121212121212211221212111211111111111111111111", "positions_angstrom": [[6.322, 3.024, 13.65], [9.276, 6.598, 8.821], [3.045, 2.144, 13.409], [2.996, 5.014, 5.104], [6.991, 1.897, 11.257], [5.552, 9.541, 16.429], [0.056, 6.371, 12.738], [0.949, 0.678, 12.864], [1.563, 6.036, 6.835], [8.617, 6.163, 10.228], [2.238, 1.393, 12.222], [9.256, 2.443, 7.388], [2.486, 1.594, 8.828], [0.999, 3.78, 15.866], [8.118, 1.306, 7.277], [6.831, 3.949, 16.947], [4.086, 8.411, 11.228], [5.619, 5.34, 8.375], [5.586, 10.372, 10.357], [4.059, 9.853, 10.502], [9.094, 3.372, 10.195], [3.418, 9.474, 7.358], [4.916, 3.506, 11.63], [8.483, 7.932, 8.302], [8.743, 10.631, 13.359], [4.455, 5.193, 5.807], [5.246, 6.572, 5.444], [1.819, 4.564, 6.171], [7.809, 5.235, 17.149], [4.248, 5.209, 7.464], [1.641, 5.12, 15.283], [1.858, 2.945, 9.579], [3.006, 4.065, 9.847], [1.491, 2.36, 11.071], [0.328, 7.123, 8.767], [7.45, 4.503, 11.841], [6.988, 10.232, 16.865], [3.592, 5.688, 11.955], [0.644, 3.569, 8.675], [4.739, 2.2, 7.521], [10.146, 8.079, 6.393], [4.772, 8.794, 6.782], [8.869, 4.677, 11.016], [6.522, 4.073, 7.856], [7.016, 1.912, 6.243], [3.622, 9.763, 8.961], [6.17, 6.789, 7.903], [8.121, 10.108, 10.548], [5.922, 2.996, 6.765], [5.887, 7.631, 6.529], [6.985, 0.648, 10.164], [8.675, 8.676, 6.877], [0.346, 8.535, 14.123], [8.685, 10.321, 6.926], [3.182, 0.386, 11.387], [0.257, 4.085, 6.068], [2.465, 3.141, 6.692], [10.16, 4.965, 11.963], [2.119, 8.528, 7.211], [7.323, 1.287, 8.692], [10.026, 3.853, 7.522], [3.101, 0.407, 6.625], [5.366, 3.873, 5.505], [7.482, 10.08, 14.224], [0.922, 7.451, 7.274], [6.49, 3.215, 12.065], [7.772, 8.645, 14.973], [9.201, 5.213, 7.922], [4.12, 4.705, 10.846], [5.283, 5.413, 9.929], [3.167, 1.871, 7.373], [7.318, 8.254, 6.039], [9.3, 3.075, 22.207], [7.945, 10.079, 23.668], [2.694, 6.575, 23.677], [7.944, 6.575, 23.669], [9.313, 6.574, 22.2], [6.643, 4.823, 23.306], [9.312, 10.076, 22.199], [1.372, 5.932, 19.006], [3.737, 10.33, 20.116], [8.824, 10.093, 19.985], [1.398, 8.325, 23.307], [6.65, 8.326, 23.299], [9.217, 4.669, 17.785], [7.886, 1.339, 21.717], [5.495, 3.077, 23.735], [10.182, 4.733, 19.49], [8.273, 8.23, 19.402], [2.636, 4.818, 21.726], [7.22, 6.388, 18.142], [1.39, 1.327, 23.314], [6.085, 9.773, 13.491], [3.806, 1.323, 18.04], [9.253, 6.512, 20.051], [1.187, 0.634, 18.479], [5.259, 2.976, 17.959], [0.242, 3.075, 23.737], [5.165, 4.823, 21.922], [5.253, 8.131, 14.79], [2.975, 4.788, 19.644], [4.06, 6.576, 22.205], [-0.083, 4.823, 21.924], [5.505, 6.58, 23.727], [-0.057, 0.671, 15.686], [9.279, 3.047, 20.117], [2.649, 8.328, 21.723], [5.164, 1.329, 21.923], [4.048, 3.077, 22.214], [1.734, 6.508, 16.28], [2.49, 1.53, 19.668], [4.097, 6.423, 20.034], [5.506, 10.074, 23.729], [6.437, 0.657, 18.112], [5.175, 8.327, 21.911], [1.408, 3.383, 19.444], [6.643, 1.328, 23.306], [8.194, 9.322, 17.477], [4.06, 10.077, 22.207], [-0.321, 10.291, 17.543], [2.686, 3.078, 23.695], [4.703, 9.9, 18.505], [7.887, 4.816, 21.718], [5.18, 6.769, 18.273], [0.253, 6.579, 23.731], [5.136, 6.906, 16.291], [2.694, 10.078, 23.679], [4.331, 4.784, 18.072], [-0.084, 1.33, 21.924], [2.635, 1.339, 21.728], [4.385, 3.418, 14.21], [7.431, 0.605, 15.546], [1.392, 4.822, 23.313], [7.937, 3.077, 23.686], [6.135, 8.514, 19.091], [-0.073, 8.326, 21.914], [8.281, 5.691, 15.658], [7.9, 8.328, 21.713], [8.009, 1.579, 19.571], [1.629, 7.679, 18.018], [9.047, 1.429, 17.857], [0.252, 10.073, 23.73], [4.514, 2.643, 15.917], [1.545, 9.167, 16.577], [-0.156, 8.412, 18.49], [2.932, 7.365, 12.238], [1.158, 7.206, 11.896], [3.922, 3.019, 20.016], [0.734, 5.834, 14.12], [3.14, 4.874, 14.71], [9.057, 7.024, 12.904], [1.743, 8.054, 15.098], [-0.087, 10.247, 14.104], [9.058, 2.819, 15.886], [9.629, 1.336, 11.271], [2.22, 1.612, 16.134], [7.974, 6.894, 14.367], [6.976, 8.062, 11.45], [6.259, 6.918, 13.611], [6.535, 2.833, 19.409], [3.307, 7.998, 14.035], [3.588, 8.24, 18.143]]}, "run_times": ["melt and quench of 2 cells with the learned potential PET-MAD, 64 runs (162 atoms): 2,303 to 5,479 s each on 4 vCPUs (AMD EPYC, Intel Xeon).", "r²SCAN relaxation, 128 runs (162 atoms): 106 to 926 s each on 16 vCPUs (AMD EPYC, Intel Xeon).", "HSE06 single point, 4 runs (162 atoms): 407 to 569 s each on 16 vCPUs (AMD EPYC)."]}